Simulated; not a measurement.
{"formula": "YSc3S6", "space_group": "P2_1/m", "property": "orbital make-up of the electronic states", "method": {"name": "r²SCAN, with Löwdin's projections of the states", "program": "our DFT code", "known_error": "In our tests on 61 crystals, our DFT code and VASP agreed within 0.05 eV on a centre and 1 point on a share nine times in ten, but another choice of orbitals often changes a share by 10 to 60% of itself, and typically moves a centre by 0.1 eV, or by 0.3 for an early metal's d and 0.7 for a metal's p."}, "notes": ["Our DFT code projects the states on free atoms' orbitals, made orthogonal by Löwdin's method, and our own script averages over energy, so counts and shares are approximate.", "A shell's centre is the mean energy of the middle 80% of its filled states, over all its element's atoms, and its marks are the means around their 10% and 90% points. Its count includes its share of the bonds, so a formally empty shell has one too.", "Energies are from the valence-band top, and states are counted down to −17 eV. A shell may have gaps between its marks, so its centre is a mean and needn't be a level. Weight in a distant band can pull a mark far out, and the centre too.", "The shares of the highest filled and the lowest empty state are means over any states that are degenerate with them. Those within 0.3 eV can differ, since a flatter band nearby can outweigh that state.", "The rest of the states lies in shells that aren't named, such as most elements' outer s, or in no orbital, as between the atoms. Most metals' empty p shells aren't projected on, so their neighbours' counts and shares take in part of that weight.", "The d shells of Y and Sc are wide enough to take in part of the neighbours' states, so their weight in the filled states can be too high."], "values": {"filled_shells": {"Y 4d": {"electrons_per_atom": 1.8, "centre_eV": null, "lower_mark_eV": null, "upper_mark_eV": -1.3}, "Sc 3d": {"electrons_per_atom": 1.6, "centre_eV": null, "lower_mark_eV": null, "upper_mark_eV": -1.3}, "S 3p": {"electrons_per_atom": 4.8, "centre_eV": -2.61, "lower_mark_eV": -4.3, "upper_mark_eV": -1.1}}, "shares_within_0.3_eV_of_the_valence_band_top_percent": {"S 3p": 92, "Sc 3d": 4, "Y 4d": 1, "the rest": 3}, "shares_within_0.3_eV_of_the_conduction_band_bottom_percent": {"Sc 3d": 59, "Y 4d": 25, "S 3p": 10, "the rest": 6}, "shares_of_the_highest_filled_state_percent": {"S 3p": 96, "Sc 3d": 1, "the rest": 3}, "shares_of_the_lowest_empty_state_percent": {"Sc 3d": 54, "Y 4d": 26, "S 3p": 13, "the rest": 7}}, "structure": {"cell": {"a": 10.63, "b": 3.762, "c": 10.804, "beta": 109.54}, "sites": [["Y", "2e", 0.0488, 0.25, 0.1974], ["Sc", "2e", 0.1612, 0.25, 0.5878], ["Sc", "2e", 0.441, 0.25, 0.3348], ["Sc", "2e", 0.682, 0.25, 0.9992], ["S", "2e", 0.1177, 0.25, 0.965], ["S", "2e", 0.3929, 0.25, 0.559], ["S", "2e", 0.4744, 0.25, 0.1129], ["S", "2e", 0.7335, 0.25, 0.7697], ["S", "2e", 0.7995, 0.25, 0.2504], ["S", "2e", 0.92, 0.25, 0.5913]], "relaxed_in": "r²SCAN", "starting_structure": "a calculated one from the Alexandria database"}, "ground_state": {"method": "r²SCAN", "program": "our DFT code", "energy_above_hull_meV_per_atom": 30, "magnetic_order": "none"}, "notes_on_the_results": {"notes": ["Part of Y 4d lies far down, among the s bands, which pull its lower mark down to −12.2 eV, and can pull its centre too, which comes out at −3.97 eV, so neither is given as a value.", "Part of Sc 3d lies far down, among the s bands, which pull its lower mark down to −9.4 eV, and can pull its centre too, which comes out at −3.06 eV, so neither is given as a value.", "The remaining notes are on the crystal's structure and ground state.", "The crystal lies 30 meV per atom above another structure of this formula, one from our own calculations in space group C2/m.", "At its size, the gap in r²SCAN is typically 20 to 40% too narrow, by our tests, and can be under half the real one."]}, "run_times": {"this_property": ["Our DFT code, r²SCAN single point with density of states (20 atoms, 63 k-points, 540-point k-mesh for the density of states): 45 s on 16 vCPUs (AMD EPYC)."]}}